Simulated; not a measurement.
{"formula": "Cs3Bi2I6Cl3", "space_group": "P-3m1", "property": "a U for most anions' p and metals' d shells, and the gap", "method": {"name": "ACBN0, starting from the crystal as relaxed in r²SCAN+rVV10", "program": "Octopus 16.4; Quantum ESPRESSO 7.5", "run_in": "PBEsol+U by ACBN0", "as_run": ["Octopus calculated a U, less its J, for each shell below, from its own orbitals and occupations by ACBN0, self-consistently in PBEsol, without spin or spin–orbit coupling and with no atom moved."], "by_quantity": ["band gap: PBEsol with ACBN0's U's"], "in_general": "ACBN0 gives most anions' p shells and most metals' filled or filling d shells a U, from their Hartree–Fock energy, self-consistently in PBEsol without spin–orbit coupling. Its orbitals aren't orthogonalised, which can change gaps by 1 eV. A magnet starts from its ground state's order, and its orbitals' states aren't searched. On 67 crystals, four magnetic, our tests missed measured gaps by 0.5 eV on average, and by up to 2.4. Octopus calculates the U's and the bands, and Quantum ESPRESSO checks the gap with the same U's. Our own scripts read the gaps from them."}, "notes": ["Octopus calculated a U, less its J, for each shell below, from its own orbitals and occupations by ACBN0, self-consistently in PBEsol, without spin or spin–orbit coupling and with no atom moved.", "The band edges were sought on the k-mesh, and at the ground state's own edges and nearest valleys."], "values": {"band_gap_by_ACBN0_in_eV": 2.36, "mean_U_of_the_most_electronegative_anion's_p_shell_by_ACBN0_in_eV": 2.4}, "structure": {"cell": {"a": 8.231, "c": 9.941}, "sites": [["Cs", "1a", 0, 0, 0], ["Cs", "2d", "1/3", "2/3", 0.3148], ["Bi", "2d", "1/3", "2/3", 0.8353], ["I", "6i", 0.163, 0.837, 0.67], ["Cl", "3e", 0.5, 0, 0]], "relaxed_in": "r²SCAN+rVV10", "starting_structure": "a calculated one, made by putting other elements into a structure from the Materials Project or the Crystallography Open Database and relaxing it with the learned potential PET-OMat"}, "notes_on_the_results": {"notes": ["Hubbard U: Bi 5d 15.60, Cl 3p 2.37 and I 5p 2.63 eV. No other shell gets one. A state counts towards a U by its share on that shell, so the U is smaller, often by half, where the shell's band mixes with another.", "Band gap: those U's give 2.36 eV (Quantum ESPRESSO, which checks it, gives 2.36 eV). It is indirect, and the least direct one is 2.40 eV. In plain PBEsol, on the same structure, the gap is 1.90 eV."]}, "run_times": {"this_calculation": ["Octopus, PBEsol ACBN0 self-consistent DFT+U ground state with a second run without U (14 atoms, 2×2×2 k-mesh, 50×50×60 real-space grid): 26 min on 16 vCPUs (AMD EPYC)."]}}